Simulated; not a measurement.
{"film": "amorphous In–Ga–Zn oxide (In:Ga:Zn = 3:1:1)", "defect": "an oxygen vacancy", "method": "Plane-wave PAW DFT in VASP 6.6.1, with the potentials In_d, Ga_d_GW, Zn, O and H, at 450 eV, in a periodic amorphous cell of about 72 metal atoms, made self-consistent at the one k-point (¼, ¼, ¼). Each run begins with a rough one in PBEsol, which in a charged cell gives a BRMIX warning, as it starts from neutral atoms. Every run is a single point at a structure that r²SCAN relaxed in our DFT code, in a cell that a learned potential had quenched. A defect's structure is a minimum from a search about one site. It needn't be the lowest there, nor its charge the stable one. The cell has one defect for about 100 O, and a uniform background cancels any charge. Its O are matched to the perfect film's by the least movement, which also names any vacant site, and a distance from the defect is from the nearest of that site and its H. r²SCAN and LAK are meta-GGAs, and HSE06 is a screened hybrid. A shift is a core electron's binding energy, as XPS sees it, less its element's mean in the perfect cell. An initial-state shift has no hole, and is that of the depth of r²SCAN's 1s level, for the metals too. A shift with the hole comes from the cost in total energy of taking an electron from one atom's O 1s, In 3d, Ga 2p or Zn 2p shell and out of the cell, while the valence electrons relax, without spin, and the atoms and the other core electrons are held. That cost less the 1s level's depth is set against its mean over eight O, or two atoms of that metal, drawn at random from the perfect cell, and the difference is added to the initial-state shift. A defect's cell is aligned with the perfect one on the levels of the half of the atoms that lie furthest from the defect. The atoms described are any hydroxyl's O, the nearest metal to any H on metal and, where electrons are trapped, the nearby metal or pair of metals whose spheres gain most s electrons in r²SCAN. Beside an H, those must also match the metals that hold the electrons in our DFT code. If that leaves no O or no metal, the most changed one is added, which is that within 4 Å whose 1s level the defect moves most, up or down. In, Ga and Zn count as bonded to O within 2.65, 2.35 and 2.5 Å, and to H within 2.45, 2.2 and 2.25, and H to O within 1.3.", "film's_making": "The film is modelled by 8 cubic, periodic and stoichiometric cells of 168 atoms, with no surface and no hydrogen of their own. A learned potential cooled each from a melt, at 10 K/ps from 1,900 to 700 K, at no pressure. r²SCAN relaxed the cells to zero pressure, though a cube keeps a shear stress of about 1 GPa, and aged them: it put a vacancy (neutral, and +2) or a proton at each O, or a hydride beside each metal atom, relaxed, undid that and relaxed again, and kept any form that was over 0.04 eV lower with no O–O or metal–metal bond. A wider search can still find lower ones. A sputtered or ALD film isn't made so, and its structure may differ.", "known_errors": "An initial-state shift can have the wrong sign beside a defect: in our first 450 or so defects, r²SCAN's hole added 0.4 to 1.0 eV at a hydroxyl, and took 0.3 to 1.0 eV from a metal with trapped electrons, 0.2 ± 0.1 from a hydride's metal and 0.1 ± 0.2 from an O beside a vacancy. Beside a charged defect that was alone, with no free carriers, the shifts would be roughly 0.2 eV higher for each positive charge and lower for each negative one, which can be 100% of them, and that isn't added. The few drawn atoms leave the zero of the shifts with a hole unsure by about 0.04 eV, or 8% of a shift of 0.5 eV. In five defects' cells, a cutoff of 600 eV or four k-points moved r²SCAN's shifts by at most 0.01 eV, or 2% of their mean size. Between gases, such shifts were within about 5% of those of PySCF with all electrons, though each metal had only two or three gases. No larger cell was tried, and no second code has repeated a film.", "lab_check": "Against hydroxyls' measured O 1s shifts in eight crystalline hydroxides and oxyhydroxides, r²SCAN's were 14% (0.16 eV) off on average, mostly too small, which passes our bar of 25%. LAK's and HSE06's were 12% off. In amorphous InGaZnO₄, ZnGa₂O₄ and ZnAl₂O₄, seven separations of O 1s from a metal's line, less the same in that metal's own oxide, were 92% (0.23 eV) off in r²SCAN, which misses that bar, though the sources themselves scatter by 0.1 to 0.3 eV. The shifts of metal–metal bonds in GaSe and InSe had the right sign and were 33% too small, but are too few for a test. No shift at a vacancy or a hydride was checked.", "series": "XPS shifts: oxygen vacancies in amorphous In–Ga–Zn oxide (In:Ga:Zn = 3:1:1)", "cell": {"name": "cell 5, site 117", "atoms_with_no_defect": "In42 Ga14 Zn14 O98", "side_Å": 13.07, "film's_density_g/cm³": 6.27}, "charge": "0", "metals_about_the_vacant_site_in_the_perfect_film": "In3", "atoms_within_4_Å_of_the_defect_or_described_below,_by_their_numbers_in_this_cell,_xyz_in_Å": "the vacant site: 0.00 0.00 0.00; In 3: -1.42 0.71 0.55; In 28: 1.53 1.10 0.12; In 12: 0.74 -1.87 0.04; O 103: -1.75 1.41 -1.50; O 135: 0.79 -1.37 -2.23; O 157: 2.75 -0.69 -0.52; O 70: 1.83 0.80 2.12; O 100: -2.81 -0.88 -0.01; O 98: -0.93 -2.58 1.34; O 123: 0.48 3.10 0.04; O 86: -1.85 0.08 2.54; O 115: 1.66 -2.17 2.00; In 7: -2.88 -0.53 -2.04; O 147: -1.91 2.56 1.68; Zn 56: -1.12 3.31 -1.12; Ga 54: -2.26 -1.65 2.41; In 10: -0.03 0.09 -3.77; O 73: 2.83 2.20 -1.18; Ga 43: 2.70 -1.40 -2.30", "about_this_form": ["In r²SCAN this form's highest filled level lies 0.3 to 0.7 eV under the conduction edge. "], "atoms": [{"line": "O 1s of atom 135", "is": "the most changed O within 4 Å", "neighbours_(and_how_many_O_each_metal_has)": "Ga at 1.91 Å (4 O), Zn at 2.05 Å (4 O), In at 2.27 Å (5 O), In at 2.32 Å (5 O)", "from_the_defect_Å": 2.73, "in_the_perfect_film": "Ga at 1.89 Å (4 O), Zn at 2.03 Å (4 O), In at 2.23 Å (5 O), In at 2.39 Å (6 O)", "moved_from_there_Å": 0.14, "initial-state_shift_in_r²SCAN_eV": 0.5, "of_which_the_change_from_the_perfect_film_eV": 0.29, "shift_with_the_hole_eV": {"r²SCAN": 0.2, "LAK": 0.19, "HSE06": 0.21}}, {"line": "In 3d of atom 3", "is": "a metal with a share of the trapped electrons", "neighbours": "O at 2.13, 2.19, 2.19 and 2.22 Å; nearest metal In at 3.01 Å", "from_the_defect_Å": 1.68, "in_the_perfect_film": "O at 2.06, 2.10, 2.13, 2.15 and 2.17 Å; nearest metal Zn at 3.11 Å", "moved_from_there_Å": 0.4, "s_electrons_gained_in_r²SCAN": 0.07, "initial-state_shift_in_r²SCAN_eV": 0.53, "of_which_the_change_from_the_perfect_film_eV": 0.54, "shift_with_the_hole_eV": {"r²SCAN": -0.08, "LAK": -0.09, "HSE06": -0.1}}, {"line": "In 3d of atom 28", "is": "a metal with a share of the trapped electrons", "neighbours": "O at 2.05, 2.14, 2.26 and 2.26 Å; nearest metal In at 3.01 Å", "from_the_defect_Å": 1.89, "in_the_perfect_film": "O at 2.03, 2.07, 2.10, 2.25 and 2.27 Å; nearest metal In at 3.26 Å", "moved_from_there_Å": 0.18, "s_electrons_gained_in_r²SCAN": 0.07, "initial-state_shift_in_r²SCAN_eV": 0.53, "of_which_the_change_from_the_perfect_film_eV": 0.56, "shift_with_the_hole_eV": {"r²SCAN": -0.04, "LAK": -0.07, "HSE06": -0.05}}], "other_atoms_within_4_Å": {"columns": "the atom (and its neighbours), its distance from the defect in Å, its initial-state shift in r²SCAN, and the change in that from the perfect film, in eV", "rows": ["In 12 (5 O, was 6 O) 2.01 0.80 0.48", "O 103 (In3Zn) 2.70 0.02 0.11", "O 157 (In3Ga) 2.88 0.38 0.17", "O 70 (In2Zn) 2.91 -0.64 0.06", "O 100 (In3) 2.95 0.05 -0.02", "O 98 (In3Ga) 3.06 0.41 0.15", "O 123 (In3Zn) 3.14 0.41 0.03", "O 86 (In2Ga) 3.14 -0.05 -0.01", "O 115 (In4) 3.39 0.16 0.08", "In 7 (5 O) 3.57 -0.12 -0.04", "O 147 (In4) 3.61 0.18 -0.11", "Zn 56 (4 O) 3.67 0.22 0.07", "Ga 54 (4 O) 3.69 -0.02 0.07", "In 10 (5 O) 3.77 0.05 0.03", "O 73 (In3Zn) 3.77 0.24 -0.01", "Ga 43 (4 O) 3.82 0.09 0.14"]}, "initial-state_shifts_in_r²SCAN_of_the_cell's_97_O": {"mean_change_from_the_perfect_film_of_the_11_within_4_Å_eV": 0.07, "greatest_eV": {"here": 0.73, "at_the_same_sites_in_the_perfect_film": 0.72}, "number_over_+0.8_eV": {"here": 0, "at_the_same_sites_in_the_perfect_film": 0}}, "mean_seconds_for_one_hole_on_16_vCPUs,_with_the_last_two_starting_from_r²SCAN's_orbitals": {"the start in PBEsol": 242, "r²SCAN": 380, "LAK": 455, "HSE06": 2481}, "run_times": ["r²SCAN ground state, with core levels and field gradients, in VASP, 2 runs (167 to 168 atoms): 727 to 1,169 s each on 16 vCPUs (AMD EPYC, Intel Xeon).", "single points with a core hole in r²SCAN, then LAK, then HSE06, in VASP, 3 runs (167 atoms): 3,183 to 3,838 s each on 16 vCPUs (AMD EPYC, Intel Xeon).", "LAK ground state, with core levels and field gradients, in VASP (167 atoms): 1,104 s on 16 vCPUs (Intel Xeon).", "HSE06 ground state, with core levels and field gradients, in VASP (167 atoms): 2,856 s on 16 vCPUs (Intel Xeon)."]}